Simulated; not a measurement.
{"series": "SiI* + H* → HI* + Si* on TaSi₂(10-12)", "what_changes": "the layer that covers the face", "about": "These values are gathered from the members' own records, and the series may have further members that aren't given here. A pair of members is compared in the methods that have both. The methods disagree on it if two put it in opposite orders, each by more than any stated margin, and it's otherwise too close to tell if one is within that margin. Signs are counted likewise. A percentage is null where the mean size is within the margin. Agreement between methods doesn't show that they're right.", "quantities": [{"quantity": "the top above the reactants, in eV", "methods_and_checks": ["Plane-wave PAW DFT. rev-vdW-DF2 made the structures and vibrations, from starts that learned potentials proposed, and r²SCAN+rVV10, optB88-vdW and RPBE are single points on those structures. optB88-vdW is close kin to rev-vdW-DF2, so their agreement shows little. RPBE has no dispersion, so it binds large fragments too weakly, to the slab and to each other. A star marks what is adsorbed. Energies are electronic, with no zero-point energy unless they say so. PET-MAD ran with D3 dispersion. A covered cell keeps its whole layer, and no barrier to getting through that is counted. Against 15 barriers of small molecules on Ru, Rh, Ir and NiAl, derived from measurements (three are those of functionals that match molecular beams, one of them RPBE), the mean absolute error was 0.41 eV (46% of the mean size) in rev-vdW-DF2, 0.50 (55%) in r²SCAN+rVV10, 0.35 (39%) in optB88-vdW and 0.16 (18%) in RPBE. On average rev-vdW-DF2 put the 7 from the gas 0.56 eV (77%) too low, the 5 splittings on the surface 0.29 eV (31%) too low and the 3 recombinations 0.28 eV (22%) too high. In rev-vdW-DF2, 29 differences between them of over 0.2 eV (0.87 on average) were 58% off, and 86% had the right sign. So rev-vdW-DF2 missed our pass mark (0.2 eV and 25%, with differences under 50% off and 85% right in sign). RPBE met it. Trends between faces are barely tested. No measured case had a halogen, a precursor or a large ligand, or was on Mo or a silicide. That check is of clean faces. Among spectators only two values were checked, water's binding among O on Ru and CO's barrier to burning among O on Rh (with 0.44 of a layer, against the measured 0.5), and the mean absolute error was 0.18 eV (20% of the mean size) in rev-vdW-DF2, 0.33 (37%) in r²SCAN+rVV10, 0.18 (21%) in optB88-vdW and 0.27 (30%) in RPBE. These are too few for a pass."], "members": [{"member": "none", "note": "The saddle's mode hardly changes the reacting Si–I or I–H distance, so it's mainly another motion, such as a turn, a slide or an approach to the slab.", "rev-vdW-DF2": 1.82, "r²SCAN+rVV10": 2.1, "optB88-vdW": 1.78, "RPBE": 1.73}, {"member": "Si*, 12 in the cell, or 7.9 a nm²", "note": "The Si–I distance is already 3.40 Å in the minimum before this saddle, which is past what counts as a bond. Its own record lists doubts.", "rev-vdW-DF2": 1.04, "r²SCAN+rVV10": 1.36, "optB88-vdW": 1.04, "RPBE": 1.37}], "agreement": {"margin": 0.05, "all methods but RPBE": {"on_each_member's_sign": {"agree": 2, "disagree": 0}, "on_each_pair's_order": {"agree": 1, "disagree": 0}}, "all methods": {"on_each_member's_sign": {"agree": 2, "disagree": 0}, "on_each_pair's_order": {"agree": 1, "disagree": 0}}, "r²SCAN+rVV10 against rev-vdW-DF2": {"on_each_member's_sign": {"agree": 2, "disagree": 0}, "on_each_pair's_order": {"agree": 1, "disagree": 0}, "mean_difference": 0.3, "mean_absolute_difference_as_percent_of_the_mean_size": 21.0, "mean_absolute_difference_in_changes_between_members_as_percent_of_their_mean_size": 5.1}, "optB88-vdW against rev-vdW-DF2": {"on_each_member's_sign": {"agree": 2, "disagree": 0}, "on_each_pair's_order": {"agree": 1, "disagree": 0}, "mean_difference": -0.02, "mean_absolute_difference_as_percent_of_the_mean_size": 1.4, "mean_absolute_difference_in_changes_between_members_as_percent_of_their_mean_size": 5.1}, "RPBE against rev-vdW-DF2": {"on_each_member's_sign": {"agree": 2, "disagree": 0}, "on_each_pair's_order": {"agree": 1, "disagree": 0}, "mean_difference": 0.12, "mean_absolute_difference_as_percent_of_the_mean_size": 14.7, "mean_absolute_difference_in_changes_between_members_as_percent_of_their_mean_size": 53.8}}}]}